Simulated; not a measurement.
{"formula": "MgV4O8", "space_group": "Pm", "property": "magnetic ground state among collinear orders", "method": {"name": "r²SCAN+U (U = 1 eV on V)", "program": "dft", "known_error": "On oxides and halides with a U in our tests, it told rightly whether a magnet has a net moment or is an antiferromagnet in 158 of 184, missed measured ordered moments by 0.3 μB on average, and gave an order to 10 of 11 that really have none. Its competing phases and elements may have used any of our builds. Put on one zero, their energies agreed within 0.13 meV per atom in nine of ten, but about one magnetic run in fifty ended in another state."}, "notes": ["The moments are spins alone, and a site's is that within a sphere whose radius is about 0.4 of its atom's shortest bond.", "A label such as V4 counts that element's sites, in the structure's order.", "In our tests on oxides, the gap in r²SCAN with a U missed measured ones by 0.5 eV on average, and was about as often too wide as too narrow."], "caution": "Some of these results are doubtful; see the notes after them.", "values": {"magnetic_order": "ferromagnetic", "kind_of_order_is_decided_in_this_method": true, "net_moment_μB_per_formula_unit": 6.0, "magnetisation_T": 0.51, "site_moments_μB": {"V4": 1.42, "V3": 1.47, "V1": 0.87, "V2": 1.01, "O7": -0.05, "O4": -0.05, "O1": -0.11}, "list_of_orders": [{"order": "parallel spins", "energy_meV_per_magnetic_atom": 0}, {"order": "spins opposed in none of the V1–V4 pairs at 2.88 Å, all of the V2–V3 pairs at 3.16 Å, none of the V2–V4 pairs at 3.49 Å and none of the V1–V3 pairs at 3.59 Å", "energy_meV_per_magnetic_atom": 4.4}, {"order": "spins opposed in none of the V1–V4 pairs at 2.88 Å, none of the V2–V3 pairs at 3.16 Å, none of the V2–V4 pairs at 3.49 Å and all of the V1–V3 pairs at 3.59 Å", "energy_meV_per_magnetic_atom": 10.5}, {"order": "spins opposed in all of the V1–V4 pairs at 2.88 Å, none of the V2–V3 pairs at 3.16 Å, none of the V2–V4 pairs at 3.49 Å and none of the V1–V3 pairs at 3.59 Å", "energy_meV_per_magnetic_atom": 11.3}]}, "structure": {"cell": {"a": 5.036, "b": 2.991, "c": 9.133, "beta": 90.82}, "sites": [["Mg", "1a", 0, 0, 0], ["V", "1a", 0.0051, 0, 0.3046], ["V", "1a", 0.3922, 0, 0.7728], ["V", "1b", 0.4929, 0.5, 0.0739], ["V", "1b", 0.8891, 0.5, 0.5658], ["O", "1a", 0.0857, 0, 0.6673], ["O", "1a", 0.2992, 0, 0.1643], ["O", "1a", 0.6301, 0, 0.9421], ["O", "1a", 0.7481, 0, 0.4403], ["O", "1b", 0.1503, 0.5, 0.4063], ["O", "1b", 0.2148, 0.5, 0.9089], ["O", "1b", 0.5697, 0.5, 0.6883], ["O", "1b", 0.8541, 0.5, 0.1653]], "relaxed_in": "r²SCAN+U (U = 1 eV on V)", "starting_structure": "a calculated one from the Materials Project"}, "ground_state": {"method": "r²SCAN+U", "program": "dft", "energy_above_hull_meV_per_atom": 82}, "notes_on_the_results": {"notes": ["By their coarse meshes of k-points, the list's energies can be several meV off.", "The crystal's relaxation began in space group P1 with 13 atoms in the primitive cell, and ended within 0.03 Å of the higher symmetry of space group Pm.", "Another structure of this formula, one from the Materials Project in space group C2/m, lies 15 meV per atom below the crystal.", "This is the lowest state found from 37 collinear starts. The list's distances and energies, per V, are from rougher runs with fewer k-points, on the structure relaxed from parallel spins. The list leaves out further states, from +11.2 up.", "The electrons with a U may settle in several states, and this is the lowest that a search found in this cell."]}}